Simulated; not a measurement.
{"formula": "K2Cd(SeO3)2", "space_group": "R-3m", "property": "Bader charges", "method": {"name": "r²SCAN, with Bader's analysis of the density", "program": "our DFT code", "known_error": "In our tests on over 100 crystals, our DFT code's and VASP's mean charges of an element differed by 0.01 e in the median, and by about 0.3 e at most, in perchlorates, where our DFT code's match a calculation with all the electrons."}, "notes": ["A Bader charge is not an oxidation state: in a salt it's usually smaller, and in an alloy it also counts how the atoms share the space.", "Our own script averages the atoms' charges, and gives any maximum of the density on a bond between two like atoms of a non-metal or metalloid to those atoms.", "The remaining notes are on the crystal's structure and ground state.", "The gap in r²SCAN is typically 20 to 30% too narrow, by our tests."], "values": {"mean_charges_e": {"K": 0.88, "Cd": 1.36, "Se": 1.97, "O": -1.17}, "mean_basin_volumes_Å3": {"K": 19.0, "Cd": 14.4, "Se": 15.2, "O": 15.7}}, "structure": {"cell": {"a": 5.699, "c": 18.914}, "sites": [["K", "6c", 0, 0, 0.196], ["Cd", "3a", 0, 0, 0], ["Se", "6c", 0, 0, 0.3762], ["O", "18h", 0.1561, 0.8439, 0.5861]], "relaxed_in": "r²SCAN", "starting_structure": "a measured one from the Crystallography Open Database"}, "ground_state": {"method": "r²SCAN", "program": "our DFT code", "energy_above_hull_meV_per_atom": 0, "magnetic_order": "none"}, "run_times": {"this_property": ["Our DFT code, r²SCAN single point with Bader charges (11 atoms, 245 k-points): 12 s on 4 vCPUs (AMD EPYC)."]}}